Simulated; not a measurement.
{"formula": "K2Pu2HfSe6", "space_group": "C2/m", "property": "effective masses", "method": {"name": "r²SCAN+rVV10 without spin–orbit coupling or phonons, as the bare bands' conductivity masses, averaged over each edge's carriers at 300 K", "program": "The DFT code and BoltzTraP2 26.3.1"}, "notes": ["A carrier's mass is the harmonic mean over directions.", "The distance to the next band is the least at one k-point, among the states within 0.1 eV of the edge.", "The masses are averaged over magnetic domains.", "The moments are held in their order, which a real crystal may have lost at 300 K. Another order, even of nearly the same energy, can halve or double a heavy mass.", "Values are capped at 50 mₑ. A heavier mass is only rough, and the interpolation's noise can make it far too light.", "The magnetic cell is 4 times as large as the crystal's primitive cell. That folds the bands, so the next band can be the same one, brought from another wavevector.", "In reality an actinide's 5f bands are much changed by spin–orbit coupling and by correlation, which are left out, so the figures for any edge that is made of them are only a rough guide.", "The remaining notes are on the crystal's structure and ground state.", "A partly filled 5f shell has several states in r²SCAN, and a calculation can end in one that is up to 0.1 eV per atom above the lowest, with another gap and another ranking of the magnetic orders.", "r²SCAN puts the filled 5f levels of plutonium too high and the empty ones too low, so the real gap may be much wider than r²SCAN's.", "r²SCAN+rVV10 can choose the wrong magnetic order, or give one to a crystal that really has none."], "caution": "Some of these results are doubtful; see the notes after them.", "values": {"electron_mass_mₑ": "over 50", "electron_masses_by_direction_mₑ": {"along a": 26, "along b": 50, "normal to the ab plane": "over 50"}, "electron_density_of_states_mass_mₑ": 18, "effective_density_of_conduction_states_at_300_K_per_cm3": 1.9e+21, "distance_to_the_next_conduction_band_of_its_spin_eV": 0.0, "hole_mass_mₑ": "over 50", "hole_masses_by_direction_mₑ": {"along a": 28, "along b": "over 50", "normal to the ab plane": "over 50"}, "hole_density_of_states_mass_mₑ": 19, "effective_density_of_valence_states_at_300_K_per_cm3": 2e+21, "distance_to_the_next_valence_band_of_its_spin_eV": 0.0}, "structure": {"cell": {"a": 7.196, "b": 12.29, "c": 8.008, "beta": 107.9}, "sites": [["K", "4g", 0, 0.1724, 0], ["Pu", "4h", 0, 0.3336, 0.5], ["Hf", "2c", 0, 0, 0.5], ["Se", "4i", 0.2384, 0, 0.2981], ["Se", "8j", 0.226, 0.155, 0.703]], "relaxed_in": "r²SCAN+rVV10", "starting_structure": "a calculated one from the Alexandria database"}, "ground_state": {"method": "r²SCAN+rVV10", "program": "dft", "energy_above_hull_meV_per_atom": 20, "magnetic_order": "antiferromagnetic"}, "notes_on_the_results": {"notes": ["Electrons: 25.9 mₑ along a, 49.6 along b and 1000 normal to the ab plane, with a harmonic mean of 50. Their density-of-states mass, with all bands and valleys, is 17.8 mₑ. At the edge's own wavevector, the next band of its spin lies 0.06 eV higher. Among the states within 0.1 eV of the edge, that vertical distance falls to zero.", "Holes: 28.5 mₑ along a, 84 along b and 2200 normal to the ab plane, with a harmonic mean of 63. Their density-of-states mass, with all bands and valleys, is 18.6 mₑ. At the edge's own wavevector, the next band of its spin lies 0.01 eV lower. Among the states within 0.1 eV of the edge, that vertical distance falls to zero.", "HSE06 puts a band edge in another valley, so the masses may differ from these.", "The gap of these bands, 0.88 eV, is well under HSE06's, 2.20, so their edges may be other states than the real ones, or have other shapes.", "A check of the slopes at some points suggests that the interpolation makes the holes about 11% too heavy.", "The remaining notes are on the crystal's structure and ground state.", "The ground state's moments on plutonium are the spins alone, without the orbital moments that spin–orbit coupling brings. The real moments on plutonium, and their order, may be quite different, or they may vanish.", "In its magnetic order, a distortion shifts atoms by up to 0.02 Å, which is averaged out in the structure that is given."], "on_the_method": {"known_error": "We have no test on magnets or on bands as narrow as its electrons' and holes', whose masses depend strongly on the functional, and whose real carriers often hop as small polarons."}}, "run_times": {"this_property": ["r²SCAN+rVV10 single point with band energies, with its SCF unconverged, 8 runs (44 atoms, 48 k-points, spin-polarised): from 60 min (bands at 160 k-points) to 1.7 h (bands at 26 k-points) on 16 vCPUs, summing to 11 h.", "r²SCAN+rVV10 single point with band energies, 8 runs (44 atoms, 48 k-points, spin-polarised): from 2.2 h (bands at 193 k-points) to 4.2 h (bands at 160 k-points) on 16 vCPUs (Intel Xeon), summing to 22 h.", "BoltzTraP2, band interpolation and Boltzmann transport (44 atoms, 44 bands, 194 irreducible k-points): 7 s on 4 vCPUs (AMD EPYC).", "Together these used 536 vCPU-hours."]}}